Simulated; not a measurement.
{"formula": "C6H4BaN2O5", "space_group": "P-1", "property": "band gap under pressure", "method": {"name": "r²SCAN+rVV10, from cells of slightly less and more volume with the shape and atoms relaxed, at 0 K", "program": "dft", "known_error": "In our tests of r²SCAN on nine mostly stiff crystals without moments, the gap's dE/d ln V was on average 1.0 eV from the measured one and its dE/dP 7 meV per GPa, though a soft crystal's error per GPa can be many times that."}, "notes": ["The remaining notes are on the crystal's structure and ground state.", "The gap in r²SCAN+rVV10 is typically 20 to 30% too narrow, by our tests."], "caution": "Some of these results are doubtful; see the notes after them.", "structure": {"cell": {"a": 5.577, "b": 7.897, "c": 9.776, "alpha": 94.11, "beta": 106.26, "gamma": 97.04}, "sites": [["Ba", "2i", 0.1803, 0.2837, 0.4484], ["C", "2i", 0.0648, 0.2348, 0.9089], ["C", "2i", 0.1131, 0.1956, 0.0491], ["C", "2i", 0.1407, 0.6814, 0.1468], ["C", "2i", 0.1881, 0.616, 0.2911], ["C", "2i", 0.229, 0.6893, 0.9215], ["C", "2i", 0.2947, 0.6479, 0.0614], ["O", "2i", 0.0087, 0.6001, 0.3464], ["O", "2i", 0.2235, 0.0152, 0.6297], ["O", "2i", 0.3722, 0.7736, 0.6352], ["O", "2i", 0.3791, 0.9886, 0.3518], ["O", "2i", 0.3986, 0.5679, 0.3446], ["N", "2i", 0.0261, 0.7639, 0.8651], ["N", "2i", 0.4069, 0.9346, 0.6383], ["H", "2i", 0.1839, 0.2016, 0.8437], ["H", "2i", 0.2718, 0.1303, 0.0962], ["H", "2i", 0.3378, 0.6576, 0.8495], ["H", "2i", 0.4579, 0.5853, 0.1033]], "relaxed_in": "r²SCAN+rVV10", "starting_structure": "a measured one from the Crystallography Open Database"}, "values": {"gap_slope_with_pressure_meV_per_GPa": null, "gap_slope_with_log_volume_eV": null, "least_direct_gap_slope_with_log_volume_eV": 2.08, "hydrostatic_bulk_modulus_GPa": 25.0}, "ground_state": {"method": "r²SCAN+rVV10", "program": "dft", "energy_above_hull_meV_per_atom": 395, "band_gap_eV": 3.68, "magnetic_order": "none"}, "notes_on_the_results": {"notes": ["With 2% less and more volume (steps of 0.02 in ln V), and the shape and atoms relaxed, the pressure changes by +0.53 and −0.47 GPa, which is a bulk modulus of 25.0 GPa. Each 1% of volume changes a by 0.31%, b by 0.49% and c by 0.12%, and the angles too.", "The r²SCAN+rVV10 gap changes by −43 meV when squeezed and by +7 meV when stretched. Those make no single slope, as the top of the valence bands moves to another k-point when stretched. The squeezed side alone gives a dE/d ln V of 2.16 eV and the stretched side 0.36, and neither counts as a result.", "The least direct gap changes by −43 meV when squeezed and by +41 meV when stretched, so its dE/d ln V is 2.08 eV and its dE/dP is −83.2 meV per GPa."]}, "run_times": {"this_property": ["r²SCAN+rVV10 relaxation in a fixed cell, 11 runs (36 atoms, 108 k-points): from 31 s (4 steps) to 66 s (8 steps) on 16 vCPUs (AMD EPYC), summing to 8.8 min.", "r²SCAN+rVV10 single point with band energies, 3 runs (36 atoms, 24 k-points): from 12 s to 15 s (both of those: bands at 50 k-points) on 16 vCPUs (AMD EPYC), summing to 40 s.", "Together these used 2.5 vCPU-hours."]}}